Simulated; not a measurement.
{"formula": "K3SrCe2O6", "space_group": "C2/m", "property": "magnetic ground state among collinear orders", "method": {"name": "r²SCAN+U (U = 1 eV on Ce)", "program": "dft", "known_error": "On oxides and halides of Ce and uranium we have tested it on only two measured magnets, which are too few to give its error."}, "notes": ["The moments are spins alone, and a site's is that within a sphere whose radius is about 0.4 of its atom's shortest bond.", "The polarisation is averaged over about 0.1 eV.", "The electrons with a U may settle in several states, and this is the lowest that a search found in this cell. The moment on Ce is the spin alone, without the orbital moment, which opposes the spin and is usually larger."], "caution": "Some of these results are doubtful; see the notes after them.", "values": {"magnetic_order": "ferromagnetic", "kind_of_order_is_decided_in_this_method": false, "net_moment_μB_per_formula_unit": 1.0, "magnetisation_T": 0.055, "site_moments_μB": {"Ce": 0.49}, "spin_polarisation_at_fermi_level_percent": 100, "whole_band_gap_of_the_insulating_spin_eV": 4.15, "list_of_orders": [{"order": "parallel spins", "energy_meV_per_magnetic_atom": 0}, {"order": "spins opposed in none of the Ce–Ce pairs at 3.63 Å and all at 6.55 Å", "energy_meV_per_magnetic_atom": 0.0}, {"order": "spins opposed in 1/3 of the Ce–Ce pairs at 3.63 Å and none at 6.55 Å", "energy_meV_per_magnetic_atom": 4.6}, {"order": "spins opposed in 1/3 of the Ce–Ce pairs at 3.63 Å and all at 6.55 Å", "energy_meV_per_magnetic_atom": 4.7}, {"order": "spins opposed in all of the Ce–Ce pairs at 3.63 Å and half at 6.55 Å", "energy_meV_per_magnetic_atom": 17.1}]}, "structure": {"cell": {"a": 6.283, "b": 10.877, "c": 6.554, "beta": 108.71}, "sites": [["K", "2a", 0, 0, 0], ["K", "4g", 0, 0.3362, 0], ["Sr", "2d", 0, 0.5, 0.5], ["Ce", "4h", 0, 0.1668, 0.5], ["O", "4i", 0.2078, 0, 0.6925], ["O", "8j", 0.2427, 0.3216, 0.6922]], "relaxed_in": "r²SCAN+U (U = 1 eV on Ce)", "starting_structure": "a calculated one from the Alexandria database"}, "ground_state": {"method": "r²SCAN+U", "program": "dft", "energy_above_hull_meV_per_atom": 0}, "notes_on_the_results": {"notes": ["By their coarse meshes of k-points, the list's energies can be several meV off.", "The magnetic order is undecided, since the lowest states are too close to rank with confidence. One of them has opposed spins and no net moment, and the values are for another.", "This is the lowest state found from 14 collinear starts. The list's distances and energies, per Ce, are from rougher runs with fewer k-points, on the structure relaxed from parallel spins. With the full k-points, and relaxed only where that promised a gain, the best other state lies within 0.1 meV per Ce of it. The list leaves out further states, from +4.7 up.", "The ground state's Fermi level lies less than 0.1 eV above a gap of about 2.5 eV, with 1 electron between them for every 12 atoms, and less than 0.1 eV below a gap of about 1.0 eV, with 1 hole between them for every 12 atoms. It is a half-metal, with its gap in the minority spin.", "The crystal comes out as a metal with its U, which suits insulators: a U favours moments, and an order of charges or orbitals that would open a gap can be missed."]}}